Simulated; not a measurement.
{"formula": "Y3ScO6", "space_group": "R-3", "property": "band gap's change with temperature", "method": {"name": "the non-adiabatic theory of Allen, Heine and Cardona, with r²SCAN's electrons and harmonic phonons from displaced atoms in a supercell, and a learned potential's thermal expansion", "program": "VASP 6.6.1, with our DFT code for the Born charges, the electronic permittivity and the expansion's effect on the gap; UPET 0.3.1 for the learned potentials; phonopy 4.13.0 to test the phonons; and our own scripts for the force constants, the longest polar waves, Fröhlich's estimate and the expansion", "known_error": "In our tests on tetrahedral group IV, III–V and II–VI semiconductors, 12 slopes near 300 K were typically 12% off measurement, mostly too gentle, and 15 zero-point shifts 40% off (most against the values in Miglio et al., arXiv:2011.12765), mostly too large in size, but other crystals may err far more: in LiH the method missed nearly all of the gap's measured fall from 0 to 300 K."}, "notes": ["Each shift, and each change of the cell, is from the static crystal, whose atoms are at rest. A band edge's shift is positive upward in energy. The edges' wave vectors are the ground state's, and a real or warm crystal may order its valleys otherwise. Excitons, spin–orbit coupling and the phonons' anharmonicity are left out.", "The thermal expansion is by the quasi-harmonic approximation to first order, in the learned potential PET-OMAD, on a structure that the potential relaxed and DFT didn't. Its strains are put on the cell that is given, and DFT gives their effect on the gap.", "Such potentials' expansions are typically 10 to 20% off measurement, and sometimes far more, and they often err on which axis expands more.", "The phonons were calculated in one supercell, of 40 atoms and with one wave vector for its electrons, and interpolated to a mesh of 12×12×12, with a correction for longer polar waves.", "A broadening of the levels by 20 meV leaves the polar phonons' part of the slope unsure by about 20%, and usually too steep.", "Fröhlich's binding, αħω, is what the field of the polar phonons alone would give a carrier at its band edge, and is only for comparison. Its mass is the square of the mean of √m over directions and over the edge's bands, a polar phonon's energy from the edge.", "The gap at 300 K is the ground state's gap plus the shift, so it has that gap's error.", "The remaining notes are on the crystal's structure and ground state.", "The gap in r²SCAN is typically 20 to 30% too narrow, by our tests."], "caution": "Some of these results are doubtful; see the notes after them.", "values": {"slope_at_300_K_meV_per_K": -0.89, "zero_point_shift_meV": -563, "shift_at_300_K_meV": -703, "change_from_0_to_300_K_meV": -140, "band_gap_at_300_K_in_r²SCAN_eV": 4.49, "by_vibrations_at_a_fixed_lattice": {"slope_at_300_K_meV_per_K": -0.79, "zero_point_shift_meV": -531, "shift_at_300_K_meV": -654}, "by_thermal_expansion": {"slope_at_300_K_meV_per_K": -0.11, "zero_point_shift_meV": -33, "shift_at_300_K_meV": -49}, "valence_edge_at_a_fixed_lattice": {"at": "Γ", "slope_at_300_K_meV_per_K": 0.34, "zero_point_shift_meV": 305, "shift_at_300_K_meV": 357}, "conduction_edge_at_a_fixed_lattice": {"at": "Γ", "slope_at_300_K_meV_per_K": -0.44, "zero_point_shift_meV": -226, "shift_at_300_K_meV": -297}, "frohlich_coupling": {"hole": 4.8, "electron": 1.9}, "frohlich_binding_meV": {"hole": 367, "electron": 147}, "frohlich_mass_m_e": {"hole": 3.9, "electron": 0.62}, "mean_electronic_permittivity": 3.9, "mean_static_permittivity": 12.9, "mean_polar_phonon_meV": 77, "mean_phonon_meV": 42, "rms_displacement_along_one_axis_pm": {"O": {"0 K": 5.5, "300 K": 7.7}, "Sc": {"0 K": 4.0, "300 K": 6.6}, "Y": {"0 K": 3.4, "300 K": 6.4}}, "volume_change_in_a_learned_potential_percent": {"0 K": 0.67, "300 K": 1.01}, "axes_change_at_300_K_in_a_learned_potential_percent": {"a": 0.33, "c": 0.35}}, "structure": {"cell": {"a": 9.444, "c": 10.956}, "sites": [["Y", "18f", 0.0412, 0.267, 0.2058], ["Sc", "3a", 0, 0, 0], ["Sc", "3b", 0, 0, 0.5], ["O", "18f", 0.0277, 0.1856, 0.8797], ["O", "18f", 0.0274, 0.2092, 0.4033]], "relaxed_in": "r²SCAN", "starting_structure": "a calculated one from the Materials Cloud three-dimensional crystals database, as copied in the data set Massive Atomic Diversity"}, "ground_state": {"method": "r²SCAN", "program": "our DFT code", "energy_above_hull_meV_per_atom": 0, "band_gap_eV": 5.2, "magnetic_order": "none"}, "notes_on_the_results": {"notes": ["A second learned potential, PET-MAD, gives its own expansion, likewise of a structure that it relaxed, which moves the gap by −31 meV at 0 K and −45 meV at 300 K, with a slope of −0.094 meV/K.", "Halving that mesh moves the shifts at 0 and 300 K by 12 and 14 meV, and the slope by 0.02 meV/K.", "Another valley lies close to the valence edge, and may shift differently.", "In VASP's runs for the vibrations, the gap between the wave vectors of the ground state's edges is 5.19 eV before any shift."]}, "run_times": {"this_property": ["Our DFT code, r²SCAN single point, 8 runs (20 atoms): from 6 s (54 k-points) to 27 s (128 k-points) on 4 vCPUs, summing to 2.1 min.", "Our DFT code, r²SCAN DFPT permittivity and Born charges with their ground state (20 atoms, 54 k-points): 43 s on 16 vCPUs (AMD EPYC).", "The learned potential PET-OMAD, relaxation, and quasi-harmonic phonons in supercells (20-atom unit cell): 3.0 min on 4 vCPUs (AMD EPYC).", "Our DFT code, r²SCAN single point with band energies, 7 runs (20 atoms, bands at 39 k-points): from 5 s (54 k-points) to 12 s (32 k-points) on 16 vCPUs (AMD EPYC), summing to 67 s.", "Our DFT code, r²SCAN single point with band energies, 2 runs (20 atoms, 54 k-points, bands at 19 k-points): 11 to 23 s each on 4 vCPUs.", "The learned potential PET-MAD, relaxation, and quasi-harmonic phonons in supercells (20-atom unit cell): 6.8 min on 4 vCPUs (AMD EPYC)."]}}